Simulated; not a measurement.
{"formula": "Ca2MgAu3Ga4", "space_group": "P-4m2", "property": "Mössbauer parameters", "of": {"nucleus": "197Au"}, "method": {"name": "r²SCAN", "program": "dft", "known_error": "Those of linear gold(I) were 11 to 38% too small, and those of square-planar gold(III) up to 1.9 mm/s off, most of all where the measured one is near zero."}, "notes": ["Spin–orbit coupling is left out, which can move the gradients at and beside Au. In our tests it moved some heavy elements' by next to nothing, and Bi's in Bi₂Se₃ by over half.", "The line was fitted to shifts from −1.47 to +2.45 mm/s, so one outside that range may be further off."], "structure": {"cell": {"a": 4.199, "c": 11.558}, "sites": [["Ca", "2g", 0, 0.5, 0.2561], ["Mg", "1a", 0, 0, 0], ["Au", "1b", 0.5, 0.5, 0], ["Au", "2g", 0, 0.5, 0.6358], ["Ga", "1c", 0.5, 0.5, 0.5], ["Ga", "1d", 0, 0, 0.5], ["Ga", "2g", 0, 0.5, 0.8535]], "relaxed_in": "r²SCAN", "starting_structure": "a calculated one from the Alexandria database"}, "values": {"sites": {"Au1": {"isomer_shift_mm_per_s": null, "quadrupole_splitting_mm_per_s": -0.95, "Vzz_1e21_V_per_m2": -8.91, "asymmetry": 0, "Vzz_axis": "along c"}, "Au2": {"isomer_shift_mm_per_s": null, "quadrupole_splitting_mm_per_s": -1.14, "Vzz_1e21_V_per_m2": -10.7, "asymmetry": 0.12, "Vzz_axis": "along c (towards a neighbouring Ga)"}}}, "ground_state": {"method": "r²SCAN", "program": "dft", "energy_above_hull_meV_per_atom": 66, "magnetic_order": "none"}, "notes_on_the_results": {"notes": ["The parameters are for atoms at rest. Velocities are for the γ ray of 77.3 keV. The splitting has the sign of eQVzz, for the ground level's tabulated quadrupole moment Q of +547 mb (Stone, IAEA, INDC(NDS)-0833, 2021). A site's number counts its element's sites in the structure's order.", "At Au1 the isomer shift comes out as +3.72 mm/s.", "At Au2 the isomer shift comes out as +4.75 mm/s.", "By Löwdin's projections in the DFT code, Au1's d orbitals hold 9.64 electrons, and dxy + dx²−y² − (dxz + dyz)/2 − dz² is +0.03, with z along the axis of Vzz; Au2's d orbitals hold 9.56 electrons, and dxy + dx²−y² − (dxz + dyz)/2 − dz² is +0.02, with z along the axis of Vzz. These counts move charge from anions to cations, so they compare only between sites with like neighbours, and to about 0.03 electron. A positive imbalance makes Vzz more positive, but uneven p orbitals, which aren't counted, often outweigh it.", "The isomer shift is against a source in Pt, from the density at the nucleus by a straight line that is fitted to the measured shifts of 12 sites. It misses those by nearly a fifth of their range, so the shift isn't given as a value."]}, "run_times": {"this_property": ["r²SCAN single point with electric field gradients (10 atoms, 1,960 k-points): 2.8 min on 4 vCPUs (Intel Xeon).", "r²SCAN single point with electric field gradients on a coarser k-mesh as a check (10 atoms, 968 k-points): 54 s on 4 vCPUs (Intel Xeon).", "r²SCAN single point (10 atoms, 432 k-points): 33 s on 4 vCPUs (AMD EPYC).", "Together these used 17 vCPU-minutes."]}}